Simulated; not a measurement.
{"formula": "Tl2SnTeO6", "space_group": "P-31c", "property": "Mössbauer parameters", "of": {"nucleus": "119Sn"}, "method": {"name": "r²SCAN+rVV10", "program": "dft", "known_error": "In our tests its isomer shifts missed 27 measured ones by 0.12 mm/s on average, and its splittings were typically a quarter off, and too large for tin(II)."}, "notes": ["The parameters are for atoms at rest. Velocities are for the γ ray of 23.87 keV. The splitting has the sign of eQVzz, for the excited level's tabulated quadrupole moment Q of −132 mb (Stone, IAEA, INDC(NDS)-0833, 2021).", "The isomer shift is against CaSnO₃ or SnO₂, from the density at the nucleus by a straight line that is fitted to the measured shifts of 27 sites. How well it ranks similar crystals hasn't been tested.", "Spin–orbit coupling is left out, which can move the gradients at and beside Tl, Sn and Te. In our tests it moved some heavy elements' by next to nothing, and Bi's in Bi₂Se₃ by over half.", "The remaining notes are on the crystal's structure and ground state.", "The gap in r²SCAN+rVV10 is typically 20 to 30% too narrow, by our tests."], "values": {"sites": {"Sn": {"isomer_shift_mm_per_s": 0.18, "quadrupole_splitting_mm_per_s": -0.48, "Vzz_1e21_V_per_m2": 5.84, "asymmetry": 0, "Vzz_axis": "along c"}}}, "structure": {"cell": {"a": 5.352, "c": 13.875}, "sites": [["Tl", "4f", "1/3", "2/3", 0.5618], ["Sn", "2c", "1/3", "2/3", 0.25], ["Te", "2a", 0, 0, 0.25], ["O", "12i", 0.0371, 0.3152, 0.1705]], "relaxed_in": "r²SCAN+rVV10", "starting_structure": "a guess, made by putting other elements into another crystal's structure, and relaxing or resizing it with learned potentials"}, "ground_state": {"method": "r²SCAN+rVV10", "program": "dft", "energy_above_hull_meV_per_atom": 0, "magnetic_order": "none"}, "notes_on_the_results": {"notes": ["By Löwdin's projections, Sn's valence shell holds 0.84 s and 1.46 p electrons, of which the p orbital along the axis of Vzz holds 0.47 electrons, and the two across it 0.49 each on average. These counts move charge from anions to cations, so they compare only between sites with like neighbours, and to about 0.03 electron. In our tests an imbalance of under 0.2 electron followed the gradient poorly. In a few test crystals an s electron was worth about +3.6 mm/s of shift, and a p electron −0.4."]}, "run_times": {"this_property": ["r²SCAN+rVV10 single point with electric field gradients (20 atoms, 147 k-points): 9 s on 16 vCPUs (Intel Xeon).", "r²SCAN+rVV10 single point (20 atoms, 147 k-points): 11 s on 16 vCPUs (Intel Xeon).", "Together these used 5.3 vCPU-minutes."]}}